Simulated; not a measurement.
{"formula": "Ca2ZrVO6", "space_group": "P2_1/c", "property": "band gap and magnetic moments under pressure", "method": {"name": "r²SCAN+U (U = 1 eV on V), from cells of slightly less and more volume with the shape and atoms relaxed, at 0 K", "program": "dft", "known_error": "In our tests of r²SCAN on nine mostly stiff crystals without moments, the gap's dE/d ln V was on average 1.0 eV from the measured one and its dE/dP 7 meV per GPa, though a soft crystal's error per GPa can be many times that, and those tests say nothing of a magnet's slopes."}, "notes": ["The remaining notes are on the crystal's structure and ground state.", "r²SCAN+U can choose the wrong magnetic order, or give one to a crystal that really has none.", "A U can give moments to a compound with one d electron that really has none, as it does the metal SrVO₃, and VO₂, whose ions really pair."], "caution": "Some of these results are doubtful; see the notes after them.", "structure": {"cell": {"a": 5.444, "b": 5.554, "c": 9.528, "beta": 124.72}, "sites": [["Ca", "4e", 0.2596, 0.0469, 0.7493], ["Zr", "2a", 0, 0, 0], ["V", "2d", 0.5, 0, 0.5], ["O", "4e", 0.1685, 0.0284, 0.2569], ["O", "4e", 0.2578, 0.6984, 0.0478], ["O", "4e", 0.3579, 0.2194, 0.0457]], "relaxed_in": "r²SCAN+U (U = 1 eV on V)", "starting_structure": "a calculated one from the Alexandria database"}, "values": {"gap_slope_with_pressure_meV_per_GPa": -9.3, "gap_slope_with_log_volume_eV": 1.64, "least_direct_gap_slope_with_log_volume_eV": 0.61, "log_moment_slope_with_log_volume": 0.37, "hydrostatic_bulk_modulus_GPa": 177}, "ground_state": {"method": "r²SCAN+U", "program": "dft", "energy_above_hull_meV_per_atom": 26, "band_gap_eV": 0.88, "magnetic_order": "ferromagnetic"}, "notes_on_the_results": {"notes": ["With 2% less and more volume (steps of 0.02 in ln V), and the shape and atoms relaxed, in the same magnetic order, the pressure changes by +3.68 and −3.38 GPa, which is a bulk modulus of 177 GPa. Each 1% of volume changes a by 0.35%, b by 0.30% and c by 0.34%, and the angles too.", "The r²SCAN+U gap changes by −33 meV when squeezed and by +33 meV when stretched, so dE/d ln V is 1.64 eV and dE/dP is −9.3 meV per GPa.", "The least direct gap changes by −11 meV when squeezed and by +13 meV when stretched, so its dE/d ln V is 0.61 eV and its dE/dP is −3.4 meV per GPa.", "The integral of the spin density's size, which is 0.12 μB per atom, changes by −0.74% when squeezed and by +0.76% when stretched, so d ln m/d ln V is 0.37. The net moment doesn't change.", "A slope of under 1 eV in the volume is within the method's error, so even its sign is unsure."]}, "run_times": {"this_property": ["r²SCAN+U relaxation in a fixed cell, 9 runs (20 atoms, 168 k-points, spin-polarised): from 31 s (2 steps) to 92 s (6 steps) on 16 vCPUs (AMD EPYC), summing to 9.6 min.", "r²SCAN+U single point with band energies, 3 runs (20 atoms, 168 k-points, spin-polarised): from 18 s (bands at 48 k-points) to 34 s (bands at 49 k-points) on 16 vCPUs (AMD EPYC), summing to 86 s.", "Together these used 2.9 vCPU-hours."]}}